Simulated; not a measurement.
{"formula": "YPd9Bi2", "space_group": "P4/mmm", "property": "Bader charges", "method": {"name": "r²SCAN, with Bader's analysis of the density", "program": "our DFT code", "known_error": "In our tests on over 100 crystals, our DFT code's and VASP's mean charges of an element differed by 0.01 e in the median, and by about 0.3 e at most, in perchlorates, where our DFT code's match a calculation with all the electrons."}, "notes": ["Sites are numbered by element in the order of the structure's list, and are given only where an element's atoms differ by 0.05 e or more.", "A Bader charge is not an oxidation state: in a salt it's usually smaller, and in an alloy it also counts how the atoms share the space.", "Our own script averages the atoms' charges, and gives any maximum of the density on a bond between two like atoms of a non-metal or metalloid to those atoms.", "Electrons between the atoms, as in an electride, count as an atom's unless the density has a maximum there.", "The values leave out spin–orbit coupling."], "values": {"mean_charges_e": {"Y": 1.75, "Pd": -0.34, "Bi": 0.67}, "charges_of_unlike_sites_e": {"Pd1": -0.56, "Pd2": -0.22, "Pd3": -0.23, "Pd4": -0.41}, "mean_basin_volumes_Å3": {"Y": 13.2, "Pd": 17.3, "Bi": 18.8}}, "structure": {"cell": {"a": 4.105, "c": 12.246}, "sites": [["Y", "1a", 0, 0, 0], ["Pd", "1c", 0.5, 0.5, 0], ["Pd", "2e", 0, 0.5, 0.5], ["Pd", "2h", 0.5, 0.5, 0.3371], ["Pd", "4i", 0, 0.5, 0.1672], ["Bi", "2g", 0, 0, 0.3318]], "relaxed_in": "r²SCAN", "starting_structure": "a calculated one from the Alexandria database"}, "ground_state": {"method": "r²SCAN", "program": "our DFT code", "energy_above_hull_meV_per_atom": 11, "magnetic_order": "none"}, "notes_on_the_results": {"notes": ["The remaining notes are on the crystal's structure and ground state.", "Spin–orbit coupling takes the ground state's density of states at the Fermi level from 0.38 to 0.45 per eV per atom."]}, "run_times": {"this_property": ["Our DFT code, r²SCAN single point with Bader charges (12 atoms, 432 k-points): 34 s on 4 vCPUs (AMD EPYC)."]}}